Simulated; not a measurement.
{"series": "Reduction of V(V) with n × chloride, at a net charge of 0, to V(IV), with a proton for each electron", "what_changes": "the number of ligands, n", "about": "These values are gathered from the members' own records, and the series may have further members that aren't given here. A pair of members is compared in the methods that have both. The methods disagree on it if two put it in opposite orders, each by more than any stated margin, and it's otherwise too close to tell if one is within that margin. Signs are counted likewise. A percentage is null where the mean size is within the margin. Agreement between methods doesn't show that they're right.", "quantities": [{"quantity": "standard potential against the hydrogen electrode, in V, with 12 outer waters", "methods_and_checks": ["Single points in def2-TZVPD and SMD water, with any CCSD(T) in a local approximation (DLPNO) and near its basis limit, on B3LYP-D4's structures and vibrations of the lowest forms that a learned potential proposed, at 25 °C. Any CCSD(T) has ωB97M-V's outer waters. All methods share their arrangements, which scatter by about 6 kJ/mol a solute, so small differences between members may be chance. Against 76 potentials that were measured, or follow from measured constants, ωB97M-V's values with 12 outer waters were 0.20 V off on average (34% of their mean size), with a mean error of +0.12. The other methods' average misses were: PBE0-D3(BJ) 0.19, r²SCAN-D4 0.31, CCSD(T) 0.08 (on 12). Between like-charged cases that differ only in the ion or the ligand, the 104 changes were off by 35% of their measured mean size, and 96% of the 83 of 0.2 V or more had the right sign. Within one oxidation state, the 46 changes were off by 14% of their measured mean size, and 100% of the 35 of 0.2 V or more had the right sign. The check of ωB97M-V, whose marks were 0.3 V, 50% and 85%, was passed."], "members": [{"member": "n = 1", "note": "[VO₂Cl(H₂O)₃] + H⁺ + e⁻ ⇌ [VOCl(OH)(H₂O)₂] + H₂O.", "ωB97M-V": 1.32, "PBE0-D3(BJ)": 1.32, "r²SCAN-D4": 0.68}, {"member": "n = 2", "note": "[VOCl₂(OH)(H₂O)₂] + H⁺ + e⁻ ⇌ [VOCl₂(H₂O)₃]. Its record lists a doubt.", "ωB97M-V": 1.53, "PBE0-D3(BJ)": 1.35, "r²SCAN-D4": 0.75}], "agreement": {"margin": 0.05, "all methods": {"on_each_member's_sign": {"agree": 2, "disagree": 0}, "on_each_pair's_order": {"agree": 0, "disagree": 0, "too_close_to_tell": 1}}, "PBE0-D3(BJ) against ωB97M-V": {"on_each_member's_sign": {"agree": 2, "disagree": 0}, "on_each_pair's_order": {"agree": 0, "disagree": 0, "too_close_to_tell": 1}, "mean_difference": -0.09, "mean_absolute_difference_as_percent_of_the_mean_size": 6.3, "mean_absolute_difference_in_changes_between_members_as_percent_of_their_mean_size": 85.7}, "r²SCAN-D4 against ωB97M-V": {"on_each_member's_sign": {"agree": 2, "disagree": 0}, "on_each_pair's_order": {"agree": 1, "disagree": 0}, "mean_difference": -0.71, "mean_absolute_difference_as_percent_of_the_mean_size": 49.8, "mean_absolute_difference_in_changes_between_members_as_percent_of_their_mean_size": 66.7}}}, {"quantity": "standard potential against the hydrogen electrode, in V, with no outer waters", "methods_and_checks": ["Single points in def2-TZVPD and SMD water, with any CCSD(T) in a local approximation (DLPNO) and near its basis limit, on B3LYP-D4's structures and vibrations of the lowest forms that a learned potential proposed, at 25 °C. Each species' form was chosen by ωB97M-V, allowing for outer waters, and so needn't be its lowest without them, or in another method. Against 76 potentials that were measured, or follow from measured constants, ωB97M-V's values with no outer waters were 0.47 V off on average (83% of their mean size), with a mean error of +0.43. The other methods' average misses were: PBE0-D3(BJ) 0.36, r²SCAN-D4 0.27, LC-ωPBE-D3(BJ) 0.44, CCSD(T) 0.29 (on 12). Between like-charged cases that differ only in the ion or the ligand, the 104 changes were off by 29% of their measured mean size, and 99% of the 83 of 0.2 V or more had the right sign. Within one oxidation state, the 46 changes were off by 18% of their measured mean size, and 100% of the 35 of 0.2 V or more had the right sign. The check of ωB97M-V, whose marks were 0.3 V, 50% and 85%, was missed."], "members": [{"member": "n = 1", "note": "[VO₂Cl(H₂O)₃] + H⁺ + e⁻ ⇌ [VOCl(OH)(H₂O)₂] + H₂O.", "ωB97M-V": 1.18, "PBE0-D3(BJ)": 1.09, "r²SCAN-D4": 0.5, "LC-ωPBE-D3(BJ)": 1.21}, {"member": "n = 2", "note": "[VOCl₂(OH)(H₂O)₂] + H⁺ + e⁻ ⇌ [VOCl₂(H₂O)₃]. Its record lists a doubt.", "ωB97M-V": 1.5, "PBE0-D3(BJ)": 1.3, "r²SCAN-D4": 0.71, "LC-ωPBE-D3(BJ)": 1.53}], "agreement": {"margin": 0.05, "all methods": {"on_each_member's_sign": {"agree": 2, "disagree": 0}, "on_each_pair's_order": {"agree": 1, "disagree": 0}}, "PBE0-D3(BJ) against ωB97M-V": {"on_each_member's_sign": {"agree": 2, "disagree": 0}, "on_each_pair's_order": {"agree": 1, "disagree": 0}, "mean_difference": -0.145, "mean_absolute_difference_as_percent_of_the_mean_size": 10.8, "mean_absolute_difference_in_changes_between_members_as_percent_of_their_mean_size": 34.4}, "r²SCAN-D4 against ωB97M-V": {"on_each_member's_sign": {"agree": 2, "disagree": 0}, "on_each_pair's_order": {"agree": 1, "disagree": 0}, "mean_difference": -0.735, "mean_absolute_difference_as_percent_of_the_mean_size": 54.9, "mean_absolute_difference_in_changes_between_members_as_percent_of_their_mean_size": 34.4}, "LC-ωPBE-D3(BJ) against ωB97M-V": {"on_each_member's_sign": {"agree": 2, "disagree": 0}, "on_each_pair's_order": {"agree": 1, "disagree": 0}, "mean_difference": 0.03, "mean_absolute_difference_as_percent_of_the_mean_size": 2.2, "mean_absolute_difference_in_changes_between_members_as_percent_of_their_mean_size": 0.0}}}]}